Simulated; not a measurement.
{"formula": "RbCoF3", "space_group": "Pm-3m", "property": "the optical frequencies, with the atoms that move in each", "method": {"name": "lattice dynamics at Γ, starting from the crystal as relaxed in RPBE", "program": "our DFT code", "run_in": "RPBE", "as_run": ["Our DFT code calculated the vibrations at Γ by perturbation theory in RPBE, for the relaxed crystal, in its magnetic order and averaged over that order's domains."], "in_general": "The harmonic frequencies at the zone centre of the primitive cell are calculated in the ground state's own method and magnetic order, for a metal or an insulator. They leave out the longitudinal shift, anharmonicity and the rest of the zone, so they can't show that a crystal is stable. Against 15 or more crystals' measurements, r²SCAN's and HSE06's highest frequency was typically 2 or 3% off, more if soft. Our DFT code gives the force constants, or VASP the forces on displaced atoms, from which our own scripts take them. The scripts impose the crystal's symmetry and the acoustic sum rule, and find the modes."}, "notes": ["Our DFT code calculated the vibrations at Γ by perturbation theory in RPBE, for the relaxed crystal, in its magnetic order and averaged over that order's domains."], "values": {"lowest_optical_vibration_at_Γ_in_cm⁻¹": 106, "highest_vibration_at_Γ_without_the_longitudinal_shift_in_cm⁻¹": 279}, "structure": {"cell": {"a": 4.267}, "sites": [["Rb", "1a", 0, 0, 0], ["Co", "1b", 0.5, 0.5, 0.5], ["F", "3c", 0, 0.5, 0.5]], "relaxed_in": "RPBE", "starting_structure": "a calculated one from the Materials Cloud three-dimensional crystals database, as copied in the data set Massive Atomic Diversity"}, "notes_on_the_results": {"notes": ["Optical vibrations at Γ in cm⁻¹, each with the element that has the largest share of its kinetic energy: 106 (×3, 57% Rb), 177 (×3, 100% F), 191 (×3, 55% F), 279 (×3, 99% F). In a polar crystal these are the transverse frequencies.", "Each element's frequency in cm⁻¹, if one of its atoms moved in every primitive cell, all in step, with the other atoms held, as a root mean square over sites and directions: Rb 81, Co 142 and F 208. The root mean square of all the frequencies at Γ, with the three acoustic ones as zero, is 177 cm⁻¹."]}, "run_times": {"this_calculation": ["Our DFT code, RPBE DFPT Γ-point phonons with their ground state (10 atoms, 162 k-points, spin-polarised): 70 s on 16 vCPUs (AMD EPYC)."]}}